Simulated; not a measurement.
{"title": "Co-reactant's ligand exchange, on hydroxylated monoclinic HfO₂(-111), with 2.3 terminal OH and 2.3 bridging OH per nm²: first Hf(OtBu)₄ binds at O–H and loses OtBu as tBuOH; and in this step H₂O replaces the grafted group's OtBu with OH, releasing tBuOH", "sort": "co-reactant's ligand exchange", "process": "Steps of this sort occur in a co-reactant's half-cycle of atomic layer deposition. These molecules and this surface are one of many combinations that were calculated for comparison, and need not be a working process.", "equation": "O–Hf(OtBu)₃* + H₂O → O–Hf(OH)(OtBu)₂* + tBuOH", "notation": "A star marks what is bound to the surface. The atoms before a grafted atom count the surface's hydrogens that its ligands have taken, and it may be bonded to more. OtBu is tert-butoxo.", "surface": "hydroxylated monoclinic HfO₂(-111), with 2.3 terminal OH and 2.3 bridging OH per nm², carrying the product of O–H* + Hf(OtBu)₄ → O–Hf(OtBu)₃* + tBuOH. Its Hf atom is bonded to two O of the face's own", "molecules": ["Hf(OtBu)₄, tetrakis(tert-butoxo)hafnium", "H₂O, water", "tBuOH, tert-butanol"], "series": [{"series": "on several surfaces: first Hf(OtBu)₄ binds at X–H and loses OtBu as tBuOH; and in this step H₂O replaces the grafted group's OtBu with OH, releasing tBuOH", "what_changes": "the surface", "here": "hydroxylated monoclinic HfO₂(-111), with 2.3 terminal OH and 2.3 bridging OH per nm²"}, {"series": "on hydroxylated monoclinic HfO₂(-111), with 2.3 terminal OH and 2.3 bridging OH per nm²: first HfL₄ binds at O–H and loses L as HL; and in this step H₂O replaces the grafted group's L with OH, releasing HL", "what_changes": "the ligand L", "here": "OtBu"}], "method": {"slab": "The slab was cut from the bulk crystal, with 3 trilayers, of which the lowest is held. Water was split on it, at places that were sought with the learned potential PET-MAD and ranked in r²SCAN+rVV10. Its back has the same ending, which is held too. The cell has r²SCAN+rVV10's own lattice constants. A terminal OH can lean over to bridge two Hf at almost no change of energy, so an adsorbate can move it. On the like face of ZrO₂ every OH is bridging. For this record DFT relaxed all but the 45 held atoms of the slab's 168 (Hf₃₇C₁₂H₃₈O₈₁), in a periodic cell of 11.87 by 12.09 Å at 114° (1.31 nm²) that is 30 Å high.", "dft": "Plane-wave PAW DFT in our DFT code, with a cutoff of 540 eV (around which the plane waves fade out), the Γ point alone, Gaussian smearing of 0.01 eV and a dipole correction. Each gas is one molecule in a box, at the same cutoff. Structures were converged on r²SCAN+rVV10's own forces, to 0.03 eV/Å unless a doubt says otherwise, by our optimiser, in which a learned potential only chooses the next point. Each energy is then a single point with a search for lower electronic states, magnetic ones included. The values in HSE06-D3(BJ), rev-vdW-DF2, RPBE and ωB97M-V are such single points on r²SCAN+rVV10's structures, and not those methods' own minima or saddles. RPBE has no dispersion term, so can put a state that dispersion binds, as it does a large adsorbed molecule, far too high.", "search": "Paths were searched with the potential PET-MAD (PET-MAD-S 1.6, learned from r²SCAN without spin), with D3(BJ) added. From 7 choices of reacting atoms it relaxed 199 poses with the bonds half made, tried to climb from 29 of them to saddles, and drove the bonds from 20 other starts, and found 18 paths, repeats included. The choices were of these sorts: at the grafted Hf, with the molecule's hydrogen going straight to the OtBu; at the grafted Hf, with the molecule's proton passed on by an OH bonded to two Hf; at the grafted Hf, with the molecule's proton passed on by an OH bonded to one Hf. A second learned potential made 147 further searches for saddles and relaxed 200 poses of the adsorbed gas. 8 of the lowest paths were then tried in DFT. The record gives one that runs downhill from the gas if there is one, and otherwise the lowest, preferring those without side reactions. Each saddle has a negative curvature in DFT, and was followed down on both sides. A lower path, or another reaction altogether, may exist. Any barrier between the gas and the path's start wasn't searched for in DFT.", "zero_point_terms": "They are harmonic, from the vibrations of 11 atoms at and around the reacting bonds, with all the others held. Each is for r²SCAN+rVV10's own states, and needn't suit a method whose value is between others. None is given for a value whose free molecule isn't wholly among those atoms.", "warnings": "The optimiser's points go through the program's interface for dynamics, which can warn of a trajectory's energy whenever the search jumps to an unrelated structure. A real change of electronic state at a given structure shows against its single point, and is then listed as a doubt."}, "known_errors": ["This sort of step missed our check against measurements. Against 4 measured apparent activation energies, of silanes with silica's OH and of water with Al–CH₃, with zero-point terms added, r²SCAN+rVV10 was off by 0.27 eV on average (31% of their mean size), and too low in 2. On the same structures the error was 0.26 eV (30%) in HSE06-D3(BJ), 0.28 eV (33%) in rev-vdW-DF2, 0.48 eV (56%) in RPBE. Of 5 differences over 0.3 eV between those cases, r²SCAN+rVV10 had the right sign in 3, and was off by 0.45 eV (55%) on average. One reference was measured in supercritical CO₂, and one is our slope through two measured rates. No barrier of a metal precursor, or on a nitride, was checked. As a rough test of energies, one molecule's ligand exchanges in r²SCAN+rVV10 released this share of a whole cycle's measured heat, which includes the film's condensation: 72% for Al₂O₃.", "In 97 random steps of this kind, searched with one potential, a second search with twice the tries found a path more than 0.1 eV lower, or one with no barrier, in 16, where barriers averaged 0.9 eV. Three slower ones hadn't ended, and neither search can find a mechanism that wasn't among its routes.", "On our structures, mostly of non-metals, VASP's single points repeated 133 of r²SCAN+rVV10's barriers to 0.008 eV on average (1% of their mean size), and 159 reaction energies to 0.012 eV (1%). A finer k-mesh moved such values by under 0.01 eV on average (under 1%), and by 0.17 eV at most.", "Energies are electronic ones, extrapolated to no smearing, with no zero-point, thermal or entropy terms and no spin–orbit coupling. They hold for this slab and coverage, and the slab's size wasn't varied for this case."], "doubts": ["Some of these results are doubtful; see the notes after them."], "reacting_bonds": {"site_and_mechanism": "at the grafted Hf, with the molecule's hydrogen going straight to the OtBu", "bonds_to_form": ["H170–O131", "Hf126–O169"], "bonds_to_break": ["O169–H170"], "bonds_free_to_break_or_stay": ["Hf100–O131", "Hf126–O131"]}, "outcome": "One saddle was found on the path.", "values": [{"quantity": "barrier", "definition": "The energy of the saddle less that of the adsorbed complex. The path itself starts 0.47 eV above the latter, and no barrier between those two was calculated.", "eV": {"r²SCAN+rVV10": 1.42, "HSE06-D3(BJ)": 1.45, "rev-vdW-DF2": 1.31, "RPBE": 1.08, "ωB97M-V": 1.43}, "agreement": "The slab's 4 methods with dispersion span 0.14 eV, or 10% of r²SCAN+rVV10's value.", "zero_point_term_to_add_eV": {"r²SCAN+rVV10": -0.01}}, {"quantity": "saddle's energy from the gas", "definition": "The energy of the saddle less that of the reactants apart. It's negative where the saddle lies below the gas's level.", "eV": {"r²SCAN+rVV10": 0.05, "HSE06-D3(BJ)": 0.19, "rev-vdW-DF2": 0.12, "RPBE": 0.52, "ωB97M-V": 0.08}, "agreement": "The slab's 4 methods with dispersion agree on the sign, and span 0.14 eV. RPBE, without dispersion, has the same sign as r²SCAN+rVV10.", "zero_point_term_to_add_eV": {"r²SCAN+rVV10": 0.11}}, {"quantity": "reverse barrier", "definition": "The energy of the saddle less that of the path's end.", "eV": {"r²SCAN+rVV10": 1.55, "HSE06-D3(BJ)": 1.62, "rev-vdW-DF2": 1.47, "RPBE": 1.6, "ωB97M-V": 1.56}, "agreement": "The slab's 4 methods with dispersion span 0.15 eV, or 10% of r²SCAN+rVV10's value.", "zero_point_term_to_add_eV": {"r²SCAN+rVV10": 0.0}}, {"quantity": "adsorption energy", "definition": "The energy of the adsorbed complex less that of the reactants apart. It's negative where the gas binds, before it reacts. Only places near the reacting sites were searched.", "eV": {"r²SCAN+rVV10": -1.37, "HSE06-D3(BJ)": -1.27, "rev-vdW-DF2": -1.19, "RPBE": -0.56, "ωB97M-V": -1.35}, "agreement": "The slab's 4 methods with dispersion agree on the sign, and span 0.18 eV, or 13% of r²SCAN+rVV10's value. RPBE, without dispersion, has the same sign as r²SCAN+rVV10.", "zero_point_term_to_add_eV": {"r²SCAN+rVV10": 0.12}}, {"quantity": "reaction energy", "definition": "The energy of the products apart less that of the reactants apart. It's negative where the step releases energy. The surface after was relaxed from this path's end, and may not be in its lowest form.", "eV": {"r²SCAN+rVV10": -0.23, "HSE06-D3(BJ)": -0.15, "rev-vdW-DF2": -0.27, "RPBE": -1.21, "ωB97M-V": -0.13}, "agreement": "The slab's 4 methods with dispersion agree on the sign, and span 0.14 eV, or 61% of r²SCAN+rVV10's value. RPBE, without dispersion, has the same sign as r²SCAN+rVV10."}, {"quantity": "reaction energy before anything leaves", "definition": "The energy of the path's end less that of the reactants apart.", "eV": {"r²SCAN+rVV10": -1.5, "HSE06-D3(BJ)": -1.43, "rev-vdW-DF2": -1.35, "RPBE": -1.08, "ωB97M-V": -1.47}, "agreement": "The slab's 4 methods with dispersion agree on the sign, and span 0.15 eV, or 10% of r²SCAN+rVV10's value. RPBE, without dispersion, has the same sign as r²SCAN+rVV10.", "zero_point_term_to_add_eV": {"r²SCAN+rVV10": 0.12}}, {"quantity": "desorption energy of what leaves", "definition": "The energy of the products apart less that of the path's end. It includes the surface's relaxation afterwards, and no barrier to it was searched for.", "eV": {"r²SCAN+rVV10": 1.27, "HSE06-D3(BJ)": 1.29, "rev-vdW-DF2": 1.08, "RPBE": -0.13, "ωB97M-V": 1.34}, "agreement": "The slab's 4 methods with dispersion agree on the sign, and span 0.26 eV, or 20% of r²SCAN+rVV10's value. RPBE, without dispersion, has the opposite sign to r²SCAN+rVV10."}], "notes": ["A separate search over sites and conformers found no product of this equation alone that lies more than 0.05 eV below this path's.", "The first search's path had its top at +0.05 eV from the reactants apart in r²SCAN+rVV10, and a saddle at which none of the step's bonds was clearly changing. So the search was repeated from another seed. That gave no path, so this record gives the first.", "No rate is given, since the barrier or the vibrations that were calculated don't support one."], "states": {"about": "All of these are r²SCAN+rVV10's, unless a key names another method. An atom's number is its place in the cell, and a bonded neighbour is any atom within about 1.3 times the sum of the covalent radii, which at a saddle can be a mere contact. Energies count from the surface before the step, with any arriving gas far away. An imaginary wavenumber is from DFT's curvature along a direction that the optimiser's model gave, so its size is a lower limit. Stiff vibrations are the harmonic ones above 1300 cm⁻¹, of the atoms around the reacting bonds alone. A slab's gap and edges are those of the whole thin slab at its k-points, surface states and underside included, so they aren't the material's own. Where a molecule has no bound empty level, its LUMO is a state of its box. The dipole is the whole cell's, and is positive where its positive end is on top.", "in_order": [{"state": "the surface before the step", "is": "a minimum", "lengths_Å": {"Hf100–O131": 2.38, "Hf126–O131": 2.08}, "bonded_neighbours_Å": {"Hf100": "O79 2.06, O103 2.08, O112 2.12, O94 2.14, O109 2.19, O88 2.30, O131 2.38", "Hf126": "O121 1.92, O159 1.96, O131 2.08, O145 2.08, O109 2.16", "O131": "C128 1.46, Hf126 2.08, Hf100 2.38"}, "bader_charges_e": {"Hf100": 2.73, "Hf126": 2.62, "O131": -1.24}, "gap_eV": {"r²SCAN+rVV10": 4.81, "HSE06-D3(BJ)": 5.91}, "band_edges_from_the_vacuum_eV": {"r²SCAN+rVV10": {"highest_filled": -6.03, "lowest_empty": -1.22}, "HSE06-D3(BJ)": {"highest_filled": -6.77, "lowest_empty": -0.85}}, "dipole_e_Å": 0.71}, {"state": "the arriving gas", "is": "a molecule of H₂O", "lengths_Å": {"O169–H170": 0.96}, "stiff_vibrations_per_cm": [1642, 3811, 3913], "bonded_neighbours_Å": {"O169": "H170 0.96, H171 0.96", "H170": "O169 0.96"}, "bader_charges_e": {"O169": -1.13, "H170": 0.57}, "homo_lumo_gap_eV": {"r²SCAN+rVV10": 7.22, "HSE06-D3(BJ)": 7.97}}, {"state": "the adsorbed complex", "is": "a minimum off the path, the lowest that was found with the gas whole, which may lie at another site", "energy_eV": -1.37, "lengths_Å": {"O169–H170": 1.0, "O169–Hf101": 2.33, "H170–O121": 1.69}, "stiff_vibrations_per_cm": [1656, 3083, 3663], "bonded_neighbours_Å": {"Hf101": "O80 2.04, O113 2.07, O105 2.11, O95 2.14, O111 2.19, O89 2.22, O169 2.33", "O121": "Hf126 1.94, Hf97 2.06", "O169": "H171 0.97, H170 1.00, Hf101 2.33", "H170": "O169 1.00"}, "bader_charges_e": {"Hf101": 2.72, "O121": -1.3, "O169": -1.25, "H170": 0.64, "sum over the atoms from the gas": 0.0}, "gap_eV": {"r²SCAN+rVV10": 4.83, "HSE06-D3(BJ)": 5.91}, "dipole_e_Å": 0.78, "other_bonds_since_the_reactants": "Hf101–O169 formed"}, {"state": "the path's start", "is": "a minimum", "energy_eV": -0.9, "lengths_Å": {"H170–O131": 2.19, "Hf126–O169": 2.34, "O169–H170": 0.97, "Hf100–O131": 2.34, "Hf126–O131": 2.13}}, {"state": "the saddle", "is": "a saddle", "energy_eV": 0.05, "lengths_Å": {"H170–O131": 0.98, "Hf126–O169": 2.07, "O169–H170": 1.71, "Hf100–O131": 3.32, "Hf126–O131": 2.39}, "angles_deg": {"O169–H170–O131": 123, "Hf100–O131–H170": 70, "Hf126–O131–H170": 88, "H170–O169–Hf126": 84, "O131–Hf126–O169": 64}, "imaginary_wavenumber_per_cm": 35, "stiff_vibrations_per_cm": [1370, 3436, 3628], "bonded_neighbours_Å": {"Hf100": "O79 1.98, O103 2.06, O112 2.10, O109 2.14, O94 2.17, O88 2.30", "Hf126": "O121 1.96, O159 1.97, O169 2.07, O145 2.12, O109 2.29, O131 2.39", "O131": "H170 0.98, C128 1.46, Hf126 2.39", "O169": "H171 0.97, Hf126 2.07", "H170": "O131 0.98"}, "bader_charges_e": {"Hf100": 2.7, "Hf126": 2.68, "O131": -1.2, "O169": -1.31, "H170": 0.62}, "gap_eV": {"r²SCAN+rVV10": 4.73, "HSE06-D3(BJ)": 5.85}, "dipole_e_Å": 0.62}, {"state": "the path's end", "is": "a minimum", "energy_eV": -1.5, "lengths_Å": {"H170–O131": 0.97, "Hf126–O169": 2.07, "O169–H170": 3.04, "Hf100–O131": 4.16, "Hf126–O131": 5.3}, "stiff_vibrations_per_cm": [3635, 3865], "bonded_neighbours_Å": {"Hf100": "O79 2.04, O103 2.07, O112 2.12, O94 2.17, O109 2.18, O169 2.25, O88 2.29", "Hf126": "O121 1.91, O159 1.95, O145 2.07, O169 2.07, O109 2.13", "O131": "H170 0.97, C128 1.47, Hf106 2.30", "O169": "H171 0.96, Hf126 2.07, Hf100 2.25", "H170": "O131 0.97"}, "bader_charges_e": {"Hf100": 2.74, "Hf126": 2.63, "O131": -1.18, "O169": -1.3, "H170": 0.61}, "gap_eV": {"r²SCAN+rVV10": 4.85, "HSE06-D3(BJ)": 5.72}, "dipole_e_Å": 1.0, "other_bonds_since_the_reactants": "Hf100–O169 and Hf106–O131 formed"}, {"state": "the surface after the step", "is": "a minimum", "lengths_Å": {"Hf126–O169": 2.07}, "stiff_vibrations_per_cm": [3862], "bonded_neighbours_Å": {"Hf100": "O79 2.05, O103 2.07, O112 2.14, O94 2.16, O109 2.19, O169 2.22, O88 2.29", "Hf126": "O121 1.91, O159 1.94, O145 2.07, O169 2.07, O109 2.14", "O169": "H171 0.96, Hf126 2.07, Hf100 2.22"}, "bader_charges_e": {"Hf100": 2.74, "Hf126": 2.63, "O169": -1.29}, "gap_eV": {"r²SCAN+rVV10": 4.78, "HSE06-D3(BJ)": 5.79}, "band_edges_from_the_vacuum_eV": {"r²SCAN+rVV10": {"highest_filled": -6.1, "lowest_empty": -1.32}, "HSE06-D3(BJ)": {"highest_filled": -6.84, "lowest_empty": -1.05}}, "dipole_e_Å": 0.67, "other_bonds_since_the_reactants": "Hf100–O169 formed"}, {"state": "the leaving gas", "is": "a molecule of C₄H₁₀O", "lengths_Å": {"H170–O131": 0.96}, "stiff_vibrations_per_cm": [1330, 3797], "bonded_neighbours_Å": {"O131": "H170 0.96, C128 1.44", "H170": "O131 0.96"}, "bader_charges_e": {"O131": -1.11, "H170": 0.55}, "homo_lumo_gap_eV": {"r²SCAN+rVV10": 6.24, "HSE06-D3(BJ)": 6.83}}]}, "structures": {"about": "Positions in Å of the reacting groups and the atoms that hold them, with the vacuum along +z. The slab is periodic in its plane, so two bonded atoms may be printed a cell apart. The minima and saddles are r²SCAN+rVV10's.", "the path's start": "O79 -1.07 6.56 12.96; O88 -3.15 7.37 14.20; O94 0.17 5.09 15.19; Hf100 -1.08 6.83 15.02; O103 0.91 7.49 14.91; Hf106 -1.25 3.45 15.03; O109 -1.42 8.90 15.56; O112 -2.36 5.22 15.45; O121 -3.69 8.97 16.82; Hf126 -1.93 8.92 17.67; C127 -0.83 6.36 19.65; C128 -1.56 5.89 18.39; C129 -3.06 5.71 18.60; C130 -0.94 4.55 18.03; O131 -1.37 6.89 17.34; H132 -1.13 7.36 19.95; H133 -1.06 5.68 20.48; H134 0.25 6.34 19.50; H135 -3.24 5.04 19.45; H136 -3.55 6.66 18.80; H137 -3.51 5.27 17.72; H138 -1.60 3.98 17.37; H139 0.04 4.70 17.57; H140 -0.82 3.94 18.93; O145 -1.17 10.89 17.32; O159 -2.61 8.99 19.50; O169 0.36 8.75 18.10; H170 0.54 7.82 17.88; H171 0.80 9.29 17.36", "the saddle": "O79 -1.06 6.56 12.91; O88 -3.16 7.36 14.11; O94 0.18 5.12 15.24; Hf100 -1.05 6.87 14.87; O103 0.92 7.49 14.76; Hf106 -1.25 3.48 15.05; O109 -1.53 8.86 15.52; O112 -2.31 5.30 15.44; O121 -3.75 8.78 16.78; Hf126 -2.04 8.83 17.75; C127 -1.78 5.60 20.23; C128 -2.45 5.36 18.89; C129 -3.96 5.39 18.94; C130 -1.96 4.04 18.30; O131 -2.04 6.46 18.01; H132 -1.98 6.60 20.58; H133 -2.13 4.88 20.98; H134 -0.69 5.48 20.14; H135 -4.33 4.72 19.72; H136 -4.32 6.40 19.15; H137 -4.39 5.08 17.99; H138 -2.55 3.79 17.41; H139 -0.90 4.09 18.06; H140 -2.11 3.23 19.02; O145 -1.25 10.76 17.36; O159 -2.75 9.00 19.58; O169 -0.18 7.92 17.64; H170 -1.06 6.48 17.97; H171 0.46 8.48 17.18", "the path's end": "O79 -1.08 6.53 12.92; O88 -3.15 7.36 14.15; O94 0.16 5.09 15.22; Hf100 -1.06 6.85 14.93; O103 0.90 7.48 14.74; Hf106 -1.27 3.45 15.15; O109 -1.50 8.92 15.46; O112 -2.36 5.30 15.53; O121 -3.73 8.90 16.79; Hf126 -1.97 8.88 17.54; C127 -0.51 3.88 19.30; C128 -1.67 3.09 18.72; C129 -2.95 3.30 19.50; C130 -1.31 1.61 18.62; O131 -1.90 3.58 17.36; H132 -0.74 4.95 19.32; H133 -0.31 3.57 20.33; H134 0.40 3.73 18.71; H135 -2.85 2.90 20.51; H136 -3.19 4.36 19.59; H137 -3.78 2.79 19.00; H138 -2.18 1.00 18.38; H139 -0.54 1.45 17.86; H140 -0.93 1.28 19.58; O145 -1.18 10.78 17.36; O159 -2.39 8.48 19.40; O169 -0.93 7.13 17.16; H170 -2.35 4.45 17.36; H171 -0.79 6.39 17.74"}, "notes_on_the_results": {"doubts": ["The path's start lies 0.47 eV above the adsorbed complex. No path up to it was converged, so a higher saddle may lie there. Or a much easier way may start from that complex.", "At the saddle none of the step's own bonds is clearly forming or breaking: each is either well beyond a bond's length or little changed by the unstable mode, in which O169 moves most. So it's either a very loose saddle or that of another motion on the way, such as a group's turning. Values that rest on it are this path's, and a better path may lie lower.", "In the adsorbed complex, from which the barrier counts, the gas is bonded to Hf101 and not to the reacting site. It binds there by 1.37 eV in r²SCAN+rVV10, so much of that value may be its release, and not the reaction's own barrier."]}, "run_times": ["search for the lowest product with the learned potential PET-MAD and D3(BJ), 2 runs (171 to 183 atoms): 979 to 1,115 s each on 16 vCPUs (AMD EPYC).", "first guesses at the step's saddles with the learned potential PET-MAD and D3(BJ), 3 runs (171 to 183 atoms): 648 to 979 s each on 16 vCPUs (AMD EPYC, Intel Xeon).", "relaxations with a learned potential, and not DFT, 4 runs (156 to 171 atoms): 34 to 59 s each on one shared H100.", "checks of the proposed structures with the learned potential PET-MAD and D3(BJ), 4 runs (171 to 183 atoms): 86 to 1,113 s each on 8 vCPUs (AMD EPYC, Intel Xeon).", "r²SCAN+rVV10 relaxation in our DFT code, with the learned potential PET-MAD choosing the steps, 19 runs (126 to 171 atoms): 46 to 649 s each on 16 vCPUs (AMD EPYC, Intel Xeon).", "r²SCAN+rVV10 single point in our DFT code, with a search for lower electronic states, 22 runs (126 to 171 atoms): 105 to 936 s each on 16 vCPUs (AMD EPYC, AMD EPYC 9755, Intel Xeon).", "r²SCAN+rVV10 relaxation of a molecule in our DFT code, with the learned potential PET-MAD choosing the steps (57 atoms): 217 s on 16 vCPUs (AMD EPYC).", "r²SCAN+rVV10 single point of a molecule in our DFT code, with a search for lower electronic states (57 atoms): 122 s on 16 vCPUs (AMD EPYC).", "search for the step's paths with the learned potential PET-MAD and D3(BJ), 2 runs (171 atoms): 7,887 to 23,497 s each on 16 vCPUs (AMD EPYC, Intel Xeon).", "searches for saddles and their ends with a learned potential, and not DFT, 6 runs (171 atoms): 13 to 682 s each on one shared H100.", "turning groups about their bonds, with no energies, 2 runs: 3 to 5 s each on 4 vCPUs (AMD EPYC, Intel Xeon).", "r²SCAN+rVV10 relaxation of a molecule in our DFT code, with the learned potential PET-MAD choosing the steps, 5 runs (3 to 15 atoms): 12 to 137 s each on 8 vCPUs (AMD EPYC, AMD EPYC 9755, Intel Xeon).", "r²SCAN+rVV10 single point of a molecule in our DFT code, with a search for lower electronic states, 5 runs (3 to 15 atoms): 15 to 176 s each on 8 vCPUs (AMD EPYC, AMD EPYC 9755, Intel Xeon).", "r²SCAN+rVV10 search for saddles and their ends in our DFT code, with the learned potential PET-MAD choosing the steps, 2 runs (171 atoms): 5,664 to 12,325 s each on 16 vCPUs (AMD EPYC).", "rev-vdW-DF2 single point of a molecule in our DFT code, with a search for lower electronic states, 3 runs (3 to 15 atoms): 11 to 153 s each on 8 vCPUs (AMD EPYC, AMD EPYC 9755, Intel Xeon).", "RPBE single point of a molecule in our DFT code, with a search for lower electronic states, 3 runs (3 to 15 atoms): 6 to 70 s each on 8 vCPUs (AMD EPYC, AMD EPYC 9755, Intel Xeon).", "HSE06-D3(BJ) single point of a molecule in our DFT code, with a search for lower electronic states, 3 runs (3 to 15 atoms): 12 to 278 s each on 8 vCPUs (AMD EPYC, AMD EPYC 9755, Intel Xeon).", "ωB97M-V single point of a molecule in our DFT code, with a search for lower electronic states, 3 runs (3 to 15 atoms): 34 to 499 s each on 8 vCPUs (AMD EPYC, AMD EPYC 9755, Intel Xeon).", "rev-vdW-DF2 single point in our DFT code, with a search for lower electronic states, 3 runs (156 to 171 atoms): 111 to 270 s each on 16 vCPUs (AMD EPYC, Intel Xeon, Intel Xeon 6975P-C).", "RPBE single point in our DFT code, with a search for lower electronic states, 3 runs (156 to 171 atoms): 72 to 95 s each on 16 vCPUs (AMD EPYC).", "HSE06-D3(BJ) single point in our DFT code, with a search for lower electronic states (168 atoms): 706 s on 16 vCPUs (AMD EPYC).", "ωB97M-V single point in our DFT code, with a search for lower electronic states (168 atoms): 2,716 s on 16 vCPUs (AMD EPYC).", "rev-vdW-DF2 single points on 4 structures in our DFT code, with a search for lower electronic states (171 atoms): 313 s on 16 vCPUs (AMD EPYC).", "RPBE single points on 4 structures in our DFT code, with a search for lower electronic states (171 atoms): 261 s on 16 vCPUs (AMD EPYC).", "HSE06-D3(BJ) single points on 4 structures in our DFT code, with a search for lower electronic states (171 atoms): 4,723 s on 16 vCPUs (Intel Xeon).", "ωB97M-V single points on 4 structures in our DFT code, with a search for lower electronic states (171 atoms): 14,590 s on 16 vCPUs (AMD EPYC).", "r²SCAN+rVV10 force constants by finite differences in our DFT code, 8 runs (156 to 171 atoms): 734 to 2,311 s each on 16 vCPUs (AMD EPYC, Intel Xeon).", "r²SCAN+rVV10 force constants by finite differences in our DFT code, 3 runs (3 to 15 atoms): 35 to 557 s each on 8 vCPUs (AMD EPYC, AMD EPYC 9755, Intel Xeon).", "HSE06-D3(BJ) single point in our DFT code, with a search for lower electronic states, 2 runs (156 to 171 atoms): 27 to 34 s each on one H100.", "ωB97M-V single point in our DFT code, with a search for lower electronic states, 2 runs (156 to 171 atoms): 61 to 64 s each on one H100."]}